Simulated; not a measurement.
{"formula": "RbK3Zn2H8", "space_group": "P-3m1", "property": "relaxed structure and formation energy", "method": {"name": "r²SCAN", "program": "dft", "known_error": "On compounds other than oxides and halides in our tests, it missed measured formation enthalpies by 0.06 eV per atom and volumes by 1.6% on average. Its competing phases and elements may have used any of our builds. Put on one zero, their energies agreed within 0.13 meV per atom in nine of ten, but about one magnetic run in fifty ended in another state."}, "notes": ["A learned potential took the relaxation's first steps, and DFT finished it. No distortion of lower symmetry was looked for, except any that an order of spins or orbitals brings, so the crystal may be unstable against one.", "The hull is built from a list of measured and predicted phases of these elements, in the same method. Most of those were relaxed by a learned potential and then loosely by DFT, which in a few left the potential's cell as it was.", "The formation energy leaves out zero-point energy, which matters with so much hydrogen.", "A label such as K1 counts that element's sites, in the structure's order.", "The formation energy is relative to bcc Rb, bcc K, hcp Zn and H₂ molecules.", "Our list of phases has no other structure of this formula, so none was compared.", "The gap in r²SCAN is typically 20 to 30% too narrow, by our tests."], "values": {"formation_energy_eV_per_atom": -0.273, "energy_above_hull_meV_per_atom": 53, "cohesive_energy_eV_per_atom": 2.05, "band_gap_eV": 3.59, "gap_is_direct": true, "least_direct_gap_eV": 3.59, "density_g_per_cm3": 2.16, "volume_Å3_per_atom": 18.79, "magnetic_order": "none", "dimensions_of_bonding": 3, "is_polar": false, "nearest_neighbours_Å": {"Zn–H": 1.62, "K–H": 2.5, "Rb–H": 2.76}, "neighbours": {"Rb": "6 H at 2.76 Å", "K1": "12 H (6 at 3.04 and 6 at 3.33 Å)", "K2": "7 H (1 at 2.50 and 6 at 2.89 Å)", "Zn": "4 H (1 at 1.62 and 3 at 1.64 Å) [ZnH₄ tetrahedron]", "H1": "1 Zn at 1.62 Å and 4 K (1 at 2.50 and 3 at 3.33 Å)", "H2": "1 Zn at 1.64 Å, 1 Rb at 2.76 Å and 3 K (2 at 2.89 and 1 at 3.04 Å)"}, "shortest_distances_of_other_pairs_Å": {"K–Zn": 3.32, "K–K": 3.96}, "lowest_mixture_of_other_formulas": [{"formula": "K2ZnH4", "space_group": "Pnma", "share_of_atoms": 0.75, "formation_energy_eV_per_atom": -0.327, "structure_is_from": "the Materials Project"}, {"formula": "Rb2ZnH4", "space_group": "Pnma", "share_of_atoms": 0.25, "formation_energy_eV_per_atom": -0.325, "structure_is_from": "the Materials Project"}], "energy_above_that_mixture_meV_per_atom": 53}, "structure": {"cell": {"a": 5.745, "c": 9.201}, "sites": [["Rb", "1a", 0, 0, 0], ["K", "1b", 0, 0, 0.5], ["K", "2d", "1/3", "2/3", 0.2657], ["Zn", "2d", "1/3", "2/3", 0.7131], ["H", "2d", "1/3", "2/3", 0.5371], ["H", "6i", 0.1773, 0.8227, 0.7689]], "relaxed_in": "r²SCAN", "before_relaxation": {"source": "a calculated one from the Alexandria database", "space_group": "P-3m1", "cell": {"a": 5.774, "c": 9.124}, "sites": [["Rb", "1a", 0, 0, 0], ["K", "1b", 0, 0, 0.5], ["K", "2d", "1/3", "2/3", 0.2615], ["Zn", "2d", "1/3", "2/3", 0.7141], ["H", "2d", "1/3", "2/3", 0.5343], ["H", "6i", 0.1763, 0.8237, 0.7708]]}}, "notes_on_the_results": {"notes": ["No moments survive from a start with parallel spins.", "The band gap is direct, at Γ."]}, "run_times": {"relaxation_and_ground_state": ["The learned potential PET-MAD, first guess at the structure, which DFT may not use (14 atoms): 12 s on 4 vCPUs (Intel Xeon).", "r²SCAN single point, 2 runs (14 atoms): 11 s (36 k-points, spin-polarised) and 11 s (196 k-points) on 4 vCPUs (Intel Xeon).", "r²SCAN relaxation (14 atoms, 36 k-points, 7 steps): 23 s on 4 vCPUs (Intel Xeon).", "r²SCAN single point with band energies, 2 runs (14 atoms, 48 k-points): 6 s (bands at 4 k-points) and 13 s (bands at 51 k-points) on 4 vCPUs (Intel Xeon).", "Together these used 5.1 vCPU-minutes."]}}